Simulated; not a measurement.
{"formula": "DyAl3(BO3)4", "space_group": "R32", "property": "band gap under pressure", "method": {"name": "r²SCAN, from cells of slightly less and more volume with the shape and atoms relaxed, at 0 K", "program": "our DFT code", "known_error": "In our tests of r²SCAN on nine mostly stiff crystals without moments, the gap's dE/d ln V was on average 1.0 eV from the measured one and its dE/dP 7 meV per GPa, though a soft crystal's error per GPa can be many times that; none of those tests used our PAW files with 4f in the core."}, "notes": ["With 4f held in the core, the band edges are those of the other electrons, and the real crystal may have a 4f level between them.", "The remaining notes are on the crystal's structure and ground state.", "Dy is calculated as trivalent, with its 4f electrons held in the core, so their moment and levels are left out. Its PAW file is pslibrary's, regenerated with an added f projector that was set by agreement with VASP.", "The gap in r²SCAN is usually too narrow, but the 4f levels that are left out, above all Pr's and Tb's, can really lie inside a wide gap, and make the real one narrower still."], "structure": {"cell": {"a": 9.283, "c": 7.219}, "sites": [["Dy", "3a", 0, 0, 0], ["Al", "9d", 0.5557, 0, 0], ["B", "3b", 0, 0, 0.5], ["B", "9e", 0.4431, 0, 0.5], ["O", "9e", 0.5914, 0, 0.5], ["O", "9e", 0.8512, 0, 0.5], ["O", "18f", 0.0331, 0.2169, 0.1879]], "relaxed_in": "r²SCAN", "starting_structure": "a measured one from the Crystallography Open Database"}, "values": {"gap_slope_with_pressure_meV_per_GPa": 12.2, "gap_slope_with_log_volume_eV": -2.41, "least_direct_gap_slope_with_log_volume_eV": -2.32, "hydrostatic_bulk_modulus_GPa": 198}, "ground_state": {"method": "r²SCAN", "program": "our DFT code", "energy_above_hull_meV_per_atom": 0, "band_gap_eV": 6.25, "magnetic_order_without_4f_moments": "none"}, "notes_on_the_results": {"notes": ["With 2% less and more volume (steps of 0.02 in ln V), and the shape and atoms relaxed, the pressure changes by +4.11 and −3.79 GPa, which is a bulk modulus of 198 GPa. Each 1% of volume changes a by 0.23% and c by 0.55%.", "The r²SCAN gap changes by +45 meV when squeezed and by −51 meV when stretched, so dE/d ln V is −2.41 eV and dE/dP is 12.2 meV per GPa.", "The least direct gap changes by +44 meV when squeezed and by −49 meV when stretched, so its dE/d ln V is −2.32 eV and its dE/dP is 11.7 meV per GPa."]}, "run_times": {"this_property": ["Our DFT code, r²SCAN relaxation in a fixed cell, 5 runs (20 atoms, 208 k-points): from 9 s (1 step) to 23 s (5 steps) on 16 vCPUs (AMD EPYC), summing to 79 s.", "Our DFT code, r²SCAN single point with band energies, 3 runs (20 atoms, 4×4×4 k-mesh, bands at 34 k-points): 15 to 16 s each on 4 vCPUs (AMD EPYC), summing to 46 s.", "Together these used 24 vCPU-minutes."]}}